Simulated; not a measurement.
{"formula": "CuIn5S8", "space_group": "F-43m", "property": "electric field gradients and quadrupole couplings", "method": {"name": "r²SCAN", "program": "dft", "known_error": "In our tests on 74 crystals, 83 quadrupole couplings of various elements lay typically 10% from the measured ones, and within 25% four times in five, though small ones can be far off."}, "notes": ["The gradients are for atoms at rest. Vzz is the tensor's principal value of largest size. A coupling is the size of eQVzz/h, for the isotope's tabulated quadrupole moment Q (Stone, IAEA, INDC(NDS)-0833, 2021). A site's number counts its element's sites in the structure's order.", "Spin–orbit coupling is left out, which can move the gradients at and beside In. In our tests it moved some heavy elements' by next to nothing, and Bi's in Bi₂Se₃ by over half.", "The remaining notes are on the crystal's structure and ground state.", "r²SCAN puts Cu's and Ag's filled d levels too high, so such a compound's gap is typically 0.6 to 1.1 eV too narrow, and can close."], "caution": "Some of these results are doubtful; see the notes after them.", "structure": {"cell": {"a": 10.729}, "sites": [["Cu", "4a", 0, 0, 0], ["In", "4c", 0.25, 0.25, 0.25], ["In", "16e", 0.6313, 0.6313, 0.6313], ["S", "16e", 0.3839, 0.3839, 0.3839], ["S", "16e", 0.8732, 0.8732, 0.8732]], "relaxed_in": "r²SCAN", "starting_structure": "a calculated one from the Materials Project"}, "values": {"sites": {"Cu": {"Vzz_1e21_V_per_m2": 0.0}, "In1": {"Vzz_1e21_V_per_m2": 0.0}, "In2": {"Vzz_1e21_V_per_m2": 0.77, "asymmetry": 0.0, "Vzz_axis": "along ⟨111⟩", "isotope": "115In", "quadrupole_coupling_size_MHz": 14.3, "highest_NQR_line_MHz": 2.39}, "S1": {"Vzz_1e21_V_per_m2": 7.71, "asymmetry": 0.0, "isotope": "33S", "quadrupole_coupling_size_MHz": 12.9, "highest_NQR_line_MHz": 6.47}, "S2": {"Vzz_1e21_V_per_m2": 1.77, "asymmetry": 0.0, "isotope": "33S", "quadrupole_coupling_size_MHz": 2.98, "highest_NQR_line_MHz": 1.49}}}, "ground_state": {"method": "r²SCAN", "program": "dft", "energy_above_hull_meV_per_atom": 0, "magnetic_order": "none"}, "notes_on_the_results": {"notes": ["By Löwdin's projections, In2's p orbital along the axis of Vzz holds 0.50 electrons, and the two across it 0.52 each on average. These counts move charge from anions to cations, so they compare only between sites with like neighbours, and to about 0.03 electron. In our tests an imbalance of under 0.2 electron followed the gradient poorly.", "The remaining notes are on the crystal's structure and ground state.", "Learned potentials relaxed some other structures of this formula and put them higher, and DFT didn't calculate them, so one may still be lower."]}, "run_times": {"this_property": ["r²SCAN single point with electric field gradients (14 atoms, 5×5×5 k-mesh): 12 s on 4 vCPUs (AMD EPYC).", "r²SCAN single point (14 atoms, 5×5×5 k-mesh): 15 s on 4 vCPUs (AMD EPYC).", "Together these used 1.8 vCPU-minutes."]}}